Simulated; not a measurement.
{"formula": "BaCuSeF", "space_group": "P4/nmm", "property": "elastic stiffness", "method": {"name": "r²SCAN, from the stresses under small strains with the atoms relaxed, at 0 K", "program": "dft", "known_error": "In our tests of r²SCAN on semiconductors and insulators without moments, the bulk modulus was typically 6% from the measured one (167 crystals), and the shear modulus 4%, mostly too high (57)."}, "notes": ["The remaining notes are on the crystal's structure and ground state.", "r²SCAN puts Cu's and Ag's filled d levels too high, so such a compound's gap is typically 0.6 to 1.1 eV too narrow, and can close."], "caution": "Some of these results are doubtful; see the notes after them.", "structure": {"origin_choice": 2, "cell": {"a": 4.221, "c": 9.17}, "sites": [["Ba", "2c", 0.25, 0.25, 0.3288], ["Cu", "2a", 0.75, 0.25, 0], ["Se", "2c", 0.25, 0.25, 0.8483], ["F", "2b", 0.75, 0.25, 0.5]], "relaxed_in": "r²SCAN", "starting_structure": "a calculated one from the Materials Project"}, "values": {"bulk_modulus_GPa": null, "shear_modulus_GPa": null, "young_modulus_GPa": null, "poisson_ratio": null, "elastically_stable": null, "elastic_constants_GPa": null, "density_g_per_cm3": 6.07}, "ground_state": {"method": "r²SCAN", "program": "dft", "energy_above_hull_meV_per_atom": 0, "magnetic_order": "none"}, "notes_on_the_results": {"notes": ["Two cells with opposite strains lie on average 0.10 meV per atom lower than they would if their stress were linear in the strain, so the stresses give no reliable elastic constants. That happens where the structure is a shallow saddle at 0 K, so that a small strain of either sign tips its atoms off their places.", "A linear fit to the stresses all the same gives, in GPa, C₁₁ = 110, C₁₂ = 30.2, C₁₃ = 46.9, C₃₃ = 76.7, C₄₄ = 18.3, C₆₆ = 20.2 (atoms relaxed under strains of about 1%, x along a and y in the plane of a and b). Hill's mean of those gives a bulk modulus of 60.2 GPa and a shear modulus of 21.8 GPa. These numbers may be far off, and don't count as results."]}, "run_times": {"this_property": ["r²SCAN relaxation in a fixed cell for the elastic constants, 2 runs (8 atoms, 128 k-points, 6 steps): 15 s each on 16 vCPUs (AMD EPYC).", "r²SCAN relaxation in a fixed cell for the elastic constants, 3 runs (8 atoms, 128 k-points, 3 steps): 12 to 26 s each on 4 vCPUs (AMD EPYC), summing to 60 s.", "Together these used 12 vCPU-minutes."]}}